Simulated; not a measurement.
{"step": "MoO2F2* → MoOF2* + O*", "covered_by": "Zn*, 16 in the cell, or 14.3 a nm²", "face": "Mo(110)", "about": "Part of a network of reactions for the thermal atomic layer deposition of Mo on itself. The slab was cut from the crystal at rev-vdW-DF2's lattice (a = 3.149 Å), and is 6.7 Å thick, with its lowest 50% of atoms held. In rev-vdW-DF2's tests of this slab with Cl, CO and an adatom, a finer k-mesh than the energies' moved an energy of adsorption by up to 0.03 eV (1.5%), a wider cell (where the site was the same) by 0.02 eV (0.8%), and more held layers by 0.02 eV (0.9%), where the percentages are of those energies' mean size. ", "method": "Plane-wave PAW DFT in our DFT code. rev-vdW-DF2 made the structures and vibrations, from starts that learned potentials proposed, and r²SCAN+rVV10, optB88-vdW and RPBE are single points on those structures. optB88-vdW is close kin to rev-vdW-DF2, so their agreement shows little. RPBE has no dispersion, so it binds large fragments too weakly, to the slab and to each other. A star marks what is adsorbed. Energies are electronic, with no zero-point energy unless they say so. PET-MAD ran with D3 dispersion. The slab is Mo64, with its lowest 32 atoms held, in a cell of 1.12 nm² by 25 Å, with a dipole correction. Its k-mesh is 2×2 shifted for structures and 3×3 for energies, which are extrapolated from a Gaussian smearing of 0.2 eV. Each energy had a search for lower electronic states. rev-vdW-DF2's also tested for a magnet, and the other methods have spin only where it found one. In a bond or a structure the slab's atoms are marked (s) and the layer's (l), and z is from the slab's highest atom under the layer alone. Atoms count as bonded within 1.22 times the sum of their covalent radii plus 0.1 Å, and hollows of different stacking aren't told apart. Wavenumbers are with the slab held still, so by the reduced mass the stretch of a bond to one of its atoms is too low, by up to about half where that atom is much the lighter. The layer is held still too, so the stretch of a heavy atom's bond to one of its light atoms can be several times too low. The layer serves as the surface. Its atoms stay near their places in the lowest arrangement found in which all touch the slab, and none of the slab's moves by over about 1.8 Å. Each energy is taken against that layer alone. Whatever the equation names is added to the whole layer. Whether such a layer would form, or last at a process's temperature, isn't tested here. Each reactant and product is at its lowest found, in a cell of its own with the whole layer.", "the_layer_alone_in_rev-vdW-DF2": {"copies_by_their_bonds": {"Zn to 4 Mo": 16}, "contacts_of_bonding_length_between_copies": {"Zn–Zn": 32}}, "search": "The learned potential PET-MAD began 18 scans and 40 guesses with the bonds half made, and refined the lowest. DFT tried 3 of its lowest paths, and a lower one may exist. Moves between sites are taken to be faster than the step.", "known_errors": ["Against 15 barriers of small molecules on Ru, Rh, Ir and NiAl, derived from measurements (three are those of functionals that match molecular beams, one of them RPBE), the mean absolute error was 0.41 eV (46% of the mean size) in rev-vdW-DF2, 0.50 (55%) in r²SCAN+rVV10, 0.35 (39%) in optB88-vdW and 0.16 (18%) in RPBE. On average rev-vdW-DF2 put the 7 from the gas 0.56 eV (77%) too low, the 5 splittings on the surface 0.29 eV (31%) too low and the 3 recombinations 0.28 eV (22%) too high. In rev-vdW-DF2, 29 differences between them of over 0.2 eV (0.87 on average) were 58% off, and 86% had the right sign. So rev-vdW-DF2 missed our pass mark (0.2 eV and 25%, with differences under 50% off and 85% right in sign). RPBE met it. Trends between faces are barely tested. No measured case had a halogen, a precursor or a large ligand, or was on Mo or a silicide.", "In all 26 whole reactions that were checked against tabulated enthalpies (of metal halides, carbonyls and RuO₄), all four methods put the way from the gaseous precursor to the film too far uphill, by a mean 1.6 to 1.9 eV a molecule (47% to 57% of the mean size). Their spread doesn't show this error, and how it's shared among the steps is unknown.", "That check is of clean faces. Among spectators only two values were checked, water's binding among O on Ru and CO's barrier to burning among O on Rh (with 0.44 of a layer, against the measured 0.5), and the mean absolute error was 0.18 eV (20% of the mean size) in rev-vdW-DF2, 0.33 (37%) in r²SCAN+rVV10, 0.18 (21%) in optB88-vdW and 0.27 (30%) in RPBE. These are too few for a pass.", "A lower arrangement may exist. A fragment that is no step's reactant has seldom had such a start.", "Of 161 random states and tops on covered faces, a search twice as long from another seed found one lower by over 0.1 eV for 29 (18%), by 1.12 eV at most, and only a higher one for 25. It found one for 1 of the 2 that had none.", "In 14 random cases with no spin in the narrower cells, VASP's r²SCAN+rVV10 gave the saddles' heights over their two ends within 0.008 eV of this program's on average (1.0% of their mean size), and 0.04 eV at worst."], "outcome": "The top is a saddle that was converged on DFT's forces, with a negative curvature along its mode. DFT relaxations from its two sides gave the structures before and after it. Those could stop at 0.05 eV/Å, so either may be a shelf and no true minimum.", "top_above_the_reactants_eV": {"covered": {"rev-vdW-DF2": 1.49, "r²SCAN+rVV10": 1.7, "optB88-vdW": 1.44, "RPBE": 1.37, "range": "0.33 eV, 22% of their mean size (0.26 eV without RPBE)"}, "clean": {"rev-vdW-DF2": 0.22, "r²SCAN+rVV10": 0.19, "optB88-vdW": 0.18, "RPBE": 0.19}}, "top_above_the_free_molecule_eV": {"covered": {"rev-vdW-DF2": 0.37, "r²SCAN+rVV10": 0.02, "optB88-vdW": 0.2, "RPBE": 1.41, "range": "1.39 eV, 278% of their mean size (0.35 eV without RPBE)", "signs": "too near zero to tell"}, "clean": {"rev-vdW-DF2": -3.84, "r²SCAN+rVV10": -4.35, "optB88-vdW": -3.9, "RPBE": -2.32}}, "rise_of_the_top_from_the_clean_face_eV": {"rev-vdW-DF2": 4.21, "r²SCAN+rVV10": 4.37, "optB88-vdW": 4.1, "RPBE": 3.73, "range": "0.64 eV, 16% of their mean size (0.27 eV without RPBE)", "signs": "agree"}, "rates": {"about": "By transition-state theory, at kT/h over the highest in free energy of the top and the two sides, with no tunnelling, diffusion or count of equivalent paths. Where two fragments meet, a constant is per site, and is to be multiplied by both coverages. The adsorbate's atoms vibrate harmonically on a rigid slab, with imaginary modes and those under 50 cm⁻¹ raised to that, which understates the entropy of what is loosely bound. They leave out the layer's own vibrations and the entropy of its arrangements. The products apart have no energy here, so no rise to them is counted.", "°C": [200, 300, 400], "forward": {"rev-vdW-DF2_zero_point_change_to_the_top_eV": -0.03, "rev-vdW-DF2_prefactor_over_the_top_at_300_°C_per_s": "1.5e+13", "log10_rate_constant_per_s": {"rev-vdW-DF2": [-2.5, 0.3, 2.3], "r²SCAN+rVV10": [-4.6, -1.5, 0.7], "optB88-vdW": [-1.9, 0.8, 2.7], "RPBE": [-1.1, 1.4, 3.2], "range": [3.5, 2.9, 2.5], "range_without_RPBE": [2.7, 2.3, 2.0]}}, "from_the_gas": {"about": "Of an ideal gas that is trapped at every collision, and then either leaves or takes this step, on 15 sites a nm².", "collisions_per_site_and_s_at_10_Pa": [6300.0, 5700.0, 5300.0], "log10_chance_per_collision": {"rev-vdW-DF2": [-8.4, -7.6, -6.9], "r²SCAN+rVV10": [-4.7, -4.5, -4.3], "optB88-vdW": [-6.6, -6.0, -5.6], "RPBE": [-19.5, -16.7, -14.7], "range": [14.8, 12.2, 10.4], "range_without_RPBE": [3.7, 3.1, 2.6]}}}, "in_rev-vdW-DF2": {"apart": {"MoO2F2*": "Mo to 3 Zn; F to 1 Zn; O to 1 Zn (×2)"}, "along_the_path": {"before": {"eV_against_the_top_on_the_structures_mesh": -0.52, "parting_Mo1–O5_Å": 2.07, "bonded": "Mo to 3 Zn; O to 3 Zn"}, "top": {"eV_against_the_top_on_the_structures_mesh": 0.0, "parting_Mo1–O5_Å": 3.13, "bonded": "Mo to 3 Zn; O to 3 Zn"}, "after": {"eV_against_the_top_on_the_structures_mesh": -0.07, "parting_Mo1–O5_Å": 3.8, "bonded": "Mo to 3 Zn; O to 1 Zn; O to 3 Zn"}}, "at_the_top": {"bonds_to_the_slab_Å": {"Mo1–Zn(l)": [2.67, 2.95, 3.02], "O5–Zn(l)": [1.96, 1.96, 1.98]}, "own_bonds_Å": {"Mo1–F2": 1.89, "Mo1–F3": 1.89, "Mo1–O4": 1.69}, "bader_charge_e": -1.38, "bader_charges_e": {"Mo1": 1.8, "F2": -0.63, "F3": -0.62, "O4": -0.82, "O5": -1.1}, "work_function_eV": {"the_layer_alone": 4.59, "with_it": 5.09}, "wavenumbers_cm-1": "36i 49 61 89 103 112 151 200 215 327 342 409 602 613 956", "structure_Å": "Mo1 0.00 0.00 4.51; F2 1.81 -0.03 5.05; F3 -0.87 -1.57 5.10; O4 -0.87 1.42 4.77; O5 1.38 -2.48 3.17; Zn(l) 1.81 -0.81 2.23; Zn(l) 0.92 1.64 2.23; Zn(l) -1.09 -0.76 2.19; Zn(l) -0.08 -3.40 2.26; Zn(l) 2.81 -3.51 2.27"}}, "doubts": ["Some of these results are doubtful; see the notes after them."], "notes_on_the_results": {"doubts": ["On PET-MAD 37 of 112 starts of MoO2F2* on the clean face broke up, so it may split as it lands. Its state is only the lowest that stayed whole."]}, "run_times": ["a search for a fragment's layers with the learned potential PET-MAD (89 atoms): 1,170 s on 16 vCPUs (AMD EPYC).", "anneals by molecular dynamics, and relaxations with a learned potential, and not DFT (80 atoms): 114 s on one shared H100.", "relaxations with a learned potential, and not DFT (80 atoms): 1 s on one shared H100.", "rev-vdW-DF2 relaxation of a slab in our DFT code, 2 runs (80 atoms): 41 to 64 s each on 16 vCPUs (AMD EPYC).", "rev-vdW-DF2 single point on a slab in our DFT code, with a search for lower electronic states, 4 runs (80 to 85 atoms): 25 to 1,138 s each on 16 vCPUs (AMD EPYC, Intel Xeon).", "a search for a fragment's poses with the learned potential PET-MAD (85 atoms): 991 s on 16 vCPUs (AMD EPYC).", "a search for a step's saddles with the learned potential PET-MAD (85 atoms): 636 s on 16 vCPUs (AMD EPYC).", "rev-vdW-DF2 search for a saddle and its ends in our DFT code, with the learned potential PET-MAD choosing the steps (85 atoms): 4,292 s on 16 vCPUs (Intel Xeon).", "r²SCAN+rVV10 single point on a slab in our DFT code, with a search for lower electronic states, 2 runs (80 to 85 atoms): 216 to 537 s each on 16 vCPUs (AMD EPYC, Intel Xeon).", "optB88-vdW single point on a slab in our DFT code, with a search for lower electronic states, 2 runs (80 to 85 atoms): 65 to 76 s each on 16 vCPUs (AMD EPYC).", "RPBE single point on a slab in our DFT code, with a search for lower electronic states, 2 runs (80 to 85 atoms): 56 to 61 s each on 16 vCPUs (AMD EPYC).", "rev-vdW-DF2 force constants of an adsorbate by finite differences in our DFT code (85 atoms): 1,291 s on 16 vCPUs (Intel Xeon)."]}